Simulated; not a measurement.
{"formula": "TbCo4B", "space_group": "P6/mmm", "property": "surface energy and work function", "of": {"face": "(1 0 -1 1)", "termination": "half a plane of Tb, with Co at 0.62 Å beneath it as cut"}, "method": {"name": "r²SCAN on a slab", "program": "our DFT code", "known_error": "In our r²SCAN tests on four faces of Fe and Ni, work functions were 0.25 to 1.0 eV too low, and Fe's mean surface energy matched measurement; other magnets' are untested."}, "notes": ["The slab was started in the crystal's magnetic order, and no other was tried at the face.", "The surface stress is rough: in our test on one face of a metal, it went from 0.8 to 1.9 N/m with the mesh and the thickness.", "The moments are sizes, for each element's outermost atoms, however deep those lie. Each is within a sphere whose radius is about 0.4 of its atom's shortest bond, so a change in that bond at the face changes the value by that alone.", "The cut leaves half of one plane on each side, and a face that ends in a whole plane can have very different values.", "The cut breaks 29.9 Tb–Co (2.88 to 3.18 Å), 24.9 Co–Co (2.40 to 2.92 Å), 7.5 Tb–B (2.85 to 2.92 Å), 5.0 Co–B (2.04 Å) and 2.5 Tb–Tb (3.38 Å) bonds per nm², for the two new faces together.", "The slab is bare and stoichiometric. A learned potential (PET-OMat) chose its cut and starting positions, from which r²SCAN relaxed it, with its middle held. A reconstruction may have been missed, and no other thickness was tried.", "The remaining notes are on the crystal's structure and ground state.", "Tb is calculated as trivalent, with its 4f electrons held in the core, so their moment and levels are left out. Its PAW file is pslibrary's, regenerated with an added f projector that was set by agreement with VASP.", "r²SCAN puts the magnetic metals Cr, Fe and Co too low in energy beside many of their compounds, so one that has been made can seem unstable, most of all where that element is among its competing phases.", "r²SCAN can give a metal moments that are too large, or that the real one lacks, and can choose the wrong order."], "caution": "The crystal's structure or ground state is in some doubt; see the notes after the results.", "structure": {"cell": {"a": 5.019, "c": 6.76}, "sites": [["Tb", "1a", 0, 0, 0], ["Tb", "1b", 0, 0, 0.5], ["Co", "2c", "1/3", "2/3", 0], ["Co", "6i", 0.5, 0, 0.2861], ["B", "2d", "1/3", "2/3", 0.5]], "relaxed_in": "r²SCAN", "starting_structure": "a calculated one from the Materials Project", "slab": {"atoms": 72, "thickness_A": 11.0, "surface_cell": {"a": 4.99, "b": 16.1, "gamma": 89.3}}}, "values": {"surface_energy_J_per_m2": 2.19, "work_function_eV": 3.78, "tensile_surface_stress_averaged_over_directions_N_per_m": 0.9, "outer_atoms_move_out_from_slab_middle_A": {"Tb": -0.03}, "moment_within_spheres_of_topmost_atoms_μB": {"Co": 1.89}, "their_moment_within_spheres_in_the_crystal_μB": {"Co": 1.91}}, "ground_state": {"method": "r²SCAN", "program": "our DFT code", "energy_above_hull_meV_per_atom": 53, "magnetic_order_without_4f_moments": "ferromagnetic", "kind_of_order_is_decided_in_this_method": false}, "notes_on_the_results": {"notes": ["Another cut of this face gives 2.2 J/m², as the mean of its two sides.", "The remaining notes are on the crystal's structure and ground state.", "The magnetic order is undecided, since no other order was obtained on this structure.", "A distortion to a lower symmetry strains the crystal by up to 1.3% and shifts atoms by up to 0.03 Å, which is averaged out in the structure that is given."]}, "run_times": {"this_property": ["The learned potential PET-OMat, first guess at the structure, which DFT may not use (12 atoms): 8 s on 4 vCPUs (Intel Xeon).", "The learned potential PET-OMat, screening and relaxations of candidate slabs, 4 runs (at most 96 atoms): from 61 s (1 face) to 2.5 min (12 faces) on 16 vCPUs, summing to 6.2 min.", "Our DFT code, r²SCAN relaxation in a fixed cell, 4 runs (spin-polarised, cell with vacuum): from 2.0 min (24 atoms, 64 k-points, 5 steps) to 9.6 min (72 atoms, 24 k-points, 6 steps) on 16 vCPUs (Intel Xeon), summing to 25 min.", "Our DFT code, r²SCAN single point, 8 runs (spin-polarised): from 43 s (12 atoms, 1,210 k-points) to 23 min (72 atoms, 44 k-points, cell with vacuum) on 16 vCPUs (Intel Xeon), summing to 58 min.", "Together these used 24 vCPU-hours.", "These runs were for 4 cuts of its faces together."]}}